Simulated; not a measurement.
{"formula": "Sr2RhN", "space_group": "P4/mmm", "property": "surface energy and work function", "of": {"face": "(1 0 0)", "termination": "half a plane of Sr, with SrRhN at 2.66 Å beneath it as cut"}, "method": {"name": "r²SCAN+rVV10 on a slab", "program": "dft", "known_error": "In our r²SCAN tests, work functions were 0.2 eV too low on average and up to 0.7 (37 faces of 16 crystals), and five elements' mean surface energies within 21% of measurement; compounds' are untested."}, "notes": ["The surface stress is rough: in our test on one face of a metal, it went from 0.8 to 1.9 N/m with the mesh and the thickness.", "The cut leaves half of one plane on each side, and a face that ends in a whole plane can have very different values.", "The cut breaks 9.9 Sr–Rh (3.26 Å) and 5.0 Sr–N (2.66 Å) bonds per nm², for the two new faces together.", "The slab is bare and stoichiometric. A learned potential (PET-OMat) chose its cut and starting positions, from which r²SCAN+rVV10 relaxed it. A reconstruction may have been missed, and no other thickness was tried."], "structure": {"cell": {"a": 5.32, "c": 3.786}, "sites": [["Sr", "2e", 0, 0.5, 0.5], ["Rh", "1a", 0, 0, 0], ["N", "1b", 0, 0, 0.5]], "relaxed_in": "r²SCAN+rVV10", "starting_structure": "a calculated one from the Alexandria database", "slab": {"atoms": 24, "thickness_A": 16.0, "surface_cell": {"a": 5.32, "b": 7.57, "gamma": 90.0}}}, "values": {"surface_energy_J_per_m2": 0.63, "work_function_eV": 2.59, "tensile_surface_stress_averaged_over_directions_N_per_m": 1.4, "outer_atoms_move_out_from_slab_middle_A": {"Sr": -0.25}}, "ground_state": {"method": "r²SCAN+rVV10", "program": "dft", "energy_above_hull_meV_per_atom": 37, "magnetic_order": "none"}, "run_times": {"this_property": ["The learned potential PET-OMat, first guess at the structure, which DFT may not use (4 atoms): 7 s on 4 vCPUs (AMD EPYC).", "The learned potential PET-OMat, screening and relaxations of candidate slabs, 3 runs (at most 112 atoms): from 31 s (1 face) to 4.0 min (12 faces) on 16 vCPUs, summing to 5.3 min.", "r²SCAN+rVV10 relaxation in a fixed cell, 5 runs (cell with vacuum): from 22 s (16 atoms, 49 k-points, 5 steps) to 2.0 min (32 atoms, 28 k-points, 6 steps) on 16 vCPUs (Intel Xeon), summing to 4.8 min.", "r²SCAN+rVV10 single point, 8 runs: from 19 s (8 atoms, 1,188 k-points) to 2.1 min (32 atoms, 66 k-points, cell with vacuum) on 16 vCPUs (Intel Xeon), summing to 6.2 min.", "r²SCAN+rVV10 single point (4 atoms, 2,178 k-points): 26 s on 4 vCPUs (Intel Xeon).", "Together these used 4.4 vCPU-hours.", "These runs were for 5 cuts of its faces together."]}}